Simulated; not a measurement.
{"formula": "Zr2AuIn", "space_group": "P4/mmm", "property": "plasma frequency and Fermi velocity", "method": {"name": "r²SCAN", "program": "The DFT code and BoltzTraP2 26.3.1", "known_error": "In our tests on 28 metals, its plasma frequencies missed the measured ones by 13% in the median and were mostly too high, most of all in the magnets Fe and FeSn, at 1.7 and 2.6 times the measured."}, "notes": ["BoltzTraP2 interpolated the bands from 234 irreducible k-points. The sums over the Fermi surface are at 300 K, without spin–orbit coupling. The plasma frequency is Drude's, unscreened. All electrons are taken to have one mean free path λ, which isn't calculated. Correlations that make electrons heavier are left out."], "values": {"plasma_frequency_eV": 4.62, "rms_fermi_velocity_1e5_m_per_s": 4.81, "resistivity_times_mean_free_path_1e-16_ohm_m2": 12.1, "lowest_plasma_frequency_eV": 3.63, "highest_plasma_frequency_eV": 5.05, "resistivity_times_mean_free_path_along_best_axis_1e-16_ohm_m2": 9.83, "resistivity_times_mean_free_path_along_worst_axis_1e-16_ohm_m2": 22.3}, "structure": {"cell": {"a": 3.138, "c": 8.406}, "sites": [["Zr", "2g", 0, 0, 0.2357], ["Au", "1c", 0.5, 0.5, 0], ["In", "1d", 0.5, 0.5, 0.5]], "relaxed_in": "r²SCAN", "starting_structure": "a calculated one from the Alexandria database"}, "ground_state": {"method": "r²SCAN", "program": "dft", "energy_above_hull_meV_per_atom": 23, "magnetic_order": "none"}, "notes_on_the_results": {"notes": ["The plasma frequency is 5.05 eV in the ab plane and 3.63 along c, with a root mean square of 4.62. On their own k-mesh, these sums have 0.73 states per eV and atom at the Fermi level.", "The resistivity times λ is 9.83 × 10⁻¹⁶ Ω m² in the ab plane and 22.3 along c, with a harmonic mean of 12.1."]}, "run_times": {"this_property": ["r²SCAN single point with band energies, 3 runs (4 atoms, 588 k-points): from 11 s (bands at 98 k-points) to 17 s (bands at 320 k-points) on 4 vCPUs (AMD EPYC), summing to 41 s.", "BoltzTraP2, band interpolation and Boltzmann transport, 2 runs (4 atoms, 5 bands): 7 s (98 irreducible k-points) and 7 s (234 irreducible k-points) on 4 vCPUs (AMD EPYC).", "Together these used 3.7 vCPU-minutes."]}}